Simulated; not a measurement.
{"formula": "Ag2Au2Zn7", "space_group": "Imm2", "property": "optical response and colour of a metal", "method": {"name": "r²SCAN", "program": "dft", "known_error": "In our tests on 21 metals, its reflectance near 633 nm missed the measured one by 4 percentage points in the median, but by 19 to 28 in copper, TiN and AuAl₂, and in an earlier test by 38 in VN."}, "notes": ["The spectrum is that of independent particles, without local fields or spin–orbit coupling. The free electrons' damping isn't calculated, but taken as 0.1 eV. The transitions between bands are smeared by 0.1 eV, and their lifetimes, which would smooth peaks and dips, are left out.", "A reflectance is a flat surface's at normal incidence, and the colour is that of its mirror reflection in daylight. They and ε are means over polarisations. The film is free-standing and has that mean ε, and the sunlight is AM1.5G. The sphere is far smaller than the wavelength, and a value for a range is a mean over photon energy.", "The lowest plasmon is taken as the first energy at which ε₁ rises through zero with an ε₂ under 2, or under 5 if that zero is sharp. The strongest peak of energy loss can lie far higher. Over 8 eV ε₁ often grazes zero, so the plasmon can be many eV wide, and another zero could have counted. Its energy hasn't been tested against measurement."], "caution": "The crystal's structure or ground state is in some doubt; see the notes after the results.", "structure": {"cell": {"a": 4.379, "b": 10.758, "c": 7.312}, "sites": [["Ag", "2a", 0, 0, 0], ["Ag", "2b", 0, 0.5, 0.2526], ["Au", "4d", 0, 0.2264, 0.2685], ["Zn", "2a", 0, 0, 0.375], ["Zn", "4d", 0, 0.1364, 0.6756], ["Zn", "4d", 0, 0.3704, 0.5839], ["Zn", "4d", 0, 0.3447, 0.9509]], "relaxed_in": "r²SCAN", "starting_structure": "a calculated one from the Alexandria database"}, "values": {"unscreened_plasma_energy_of_free_electrons_eV": 6.76, "least_unscreened_plasma_energy_over_polarisations_eV": 6.17, "polarisation_of_plasmon_and_onset": "along a", "lowest_plasmon_eV": 10.75, "interband_onset_eV": null, "reflectance_percent": {"450 nm": 69, "550 nm": 69, "633 nm": 68, "650 nm": 68}, "permittivity_at_633_nm": {"ε1": -13, "ε2": 24}, "interband_ε2": {"0.5 eV": 81, "0.75 eV": 42, "1 eV": 34, "1.25 eV": 29, "1.5 eV": 30, "2 eV": 23, "3 eV": 12, "5 eV": 3.1}, "plasmonic_quality_−ε1/ε2_at_633_nm": 0.53, "colour_CIELAB": {"L*": 86, "a*": 0, "b*": 0, "C*": 1}, "sunlight_absorbed_by_an_opaque_piece_percent": 26, "daylight_through_a_10_nm_film_percent": 17, "width_of_hyperbolic_range_eV": 0.0, "absorption_of_a_small_sphere_in_water_um2_per_um3": {"400 to 700 nm": 12, "700 to 1350 nm": 3.5}, "mean_interband_ε2_from_800_to_2500_nm": 39}, "ground_state": {"method": "r²SCAN", "program": "dft", "energy_above_hull_meV_per_atom": 31, "magnetic_order": "none"}, "notes_on_the_results": {"notes": ["The free electrons' plasma energy is 6.76 eV (7.8 along a, 6.3 along b and 6.2 along c). The plasmon is given for light polarised along a, where the crystal conducts best. That polarisation's ε₁ first rises through zero at 7.97 eV, but with an ε₂ of 2.5 that is too damped to count as a plasmon. With such a loss a zero counts only if its width is under a fifth of its energy, and this one's width is more than that energy. The lowest zero that is sharp, or has little loss, is the plasmon at 10.75 eV.", "For light polarised along a, the ε₂ of the transitions between bands is already over 1 at 0.3 eV, the lowest energy that is looked at, so no onset is given. A clear window, in which it stays under 1 just above the plasmon, is looked for only where the plasmon lies under 5 eV.", "At 633 nm, depending on the polarisation, it reflects 66% along a, 70% along b and 68% along c, a contrast of 3 points by the unrounded values.", "The absorption of a small sphere of it in water has no strong, clear peak between 0.5 and 5 eV, but rises to 171 μm² per μm³ by 5 eV. The sphere's plasmon needs ε₁ near −3.5 and a small ε₂.", "The remaining notes are on the crystal's structure and ground state.", "The crystal's relaxation moved far from the starting structure."]}, "run_times": {"this_property": ["r²SCAN single point with independent-particle optics (11 atoms, 320 k-points, 80-point k-mesh for the optics, 135 bands, k·p interpolation between the k-points): 2.8 min on 4 vCPUs (Intel Xeon)."]}}